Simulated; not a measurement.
{"formula": "MgCrRh14", "space_group": "P4/mmm", "property": "orbital make-up of the electronic states", "method": {"name": "r²SCAN, with Löwdin's projections of the states", "program": "our DFT code", "known_error": "In our tests on 61 crystals, our DFT code and VASP agreed within 0.05 eV on a centre and 1 point on a share nine times in ten, but another choice of orbitals often changes a share by 10 to 60% of itself, and typically moves a centre by 0.1 eV, or by 0.3 for an early metal's d and 0.7 for a metal's p."}, "notes": ["Our DFT code projects the states on free atoms' orbitals, made orthogonal by Löwdin's method, and our own script averages over energy, so counts and shares are approximate.", "A shell's centre is the mean energy of the middle 80% of its filled states, over all its element's atoms, and its marks are the means around their 10% and 90% points. Its count includes its share of the bonds, so a formally empty shell has one too.", "Energies are from the Fermi level, and states are counted down to −12 eV, or −17 for Cr 3d. A shell may have gaps between its marks, so its centre is a mean and needn't be a level. Weight in a distant band can pull a mark far out, and the centre too.", "Densities of states are of both spins, and are converged to about 5%, except beside narrow peaks and in dips. Those at the Fermi level are averaged over about 0.1 eV, so beside a steep edge they take in its tail.", "The rest of the states lies in shells that aren't named, such as most elements' outer s, or in no orbital, as between the atoms. Most metals' empty p shells aren't projected on, so their neighbours' counts and shares take in part of that weight.", "The remaining notes are on the crystal's structure and ground state.", "r²SCAN puts the magnetic metals Cr, Fe and Co too low in energy beside many of their compounds, so one that has been made can seem unstable, most of all where that element is among its competing phases.", "r²SCAN can give a metal moments that are too large, or that the real one lacks, and can choose the wrong order."], "values": {"filled_shells": {"Cr 3d": {"electrons_per_atom": 4.8, "centre_eV": -2.2, "lower_mark_eV": -4.7, "upper_mark_eV": -0.5}, "Rh 4d": {"electrons_per_atom": 8.2, "centre_eV": -2.98, "lower_mark_eV": -5.3, "upper_mark_eV": -0.7}}, "states_at_the_fermi_level_per_eV_per_atom": 1.03, "mean_states_per_eV_per_atom_in_ranges_from_the_fermi_level": {"−1.5 to 0 eV": 1.34, "−0.3 to 0 eV": 1.05, "0 to 0.3 eV": 1.16, "0 to 1.5 eV": 0.92}, "shares_at_the_fermi_level_percent": {"Rh 4d": 89, "Cr 3d": 5, "the rest": 6}, "states_at_the_fermi_level_per_eV_per_atom_of_its_element": {"Cr 3d": 0.84, "Rh 4d": 1.05}}, "structure": {"cell": {"a": 5.376, "c": 7.639}, "sites": [["Mg", "1a", 0, 0, 0], ["Cr", "1c", 0.5, 0.5, 0], ["Rh", "1b", 0, 0, 0.5], ["Rh", "1d", 0.5, 0.5, 0.5], ["Rh", "2e", 0, 0.5, 0.5], ["Rh", "2f", 0, 0.5, 0], ["Rh", "8r", 0.2523, 0.2523, 0.2526]], "relaxed_in": "r²SCAN", "starting_structure": "a calculated one from the Alexandria database"}, "ground_state": {"method": "r²SCAN", "program": "our DFT code", "energy_above_hull_meV_per_atom": 25, "magnetic_order": "antiferromagnetic"}, "notes_on_the_results": {"notes": ["Within 1.5 eV of the Fermi level the density of states, per eV and atom and averaged over about 0.1 eV, is highest (1.65) at −1.10 eV. Within 1.5 eV of the Fermi level it is lowest (0.24) at +1.45 eV."]}, "run_times": {"this_property": ["Our DFT code, r²SCAN single point with density of states (32 atoms, 147 k-points, 720-point k-mesh for the density of states, spin-polarised): 4.3 min on 16 vCPUs (Intel Xeon)."]}}